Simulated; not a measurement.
{"property": "binding of a point defect to a dislocation", "host": "CdTe", "host_structure": "zinc-blende", "dislocation": "Frank partial of interstitial type", "burgers_vector": "1/3⟨111⟩, 3.79 Å long", "line": "⟨110⟩", "fault_plane": "{111}", "core": "Cd core", "form": "a bonding that the learned potential proposed", "defect": "Cu in place of Cd", "series": ["Substitutes for Cd, and its vacancy, at the Frank partial of interstitial type (Cd core) in CdTe, by defect", "Cu in place of Cd at the dislocations of CdTe, by dislocation"], "definition": "The defect's energy in the perfect crystal less that at its best place found at the core, each over the same cell without it, so that a positive value means attraction. The defect is defined by the atoms added and removed, and may take any shape. The main value has the Fermi level 65% of the way up each method's own gap, which is about as near to the middle as the clean cores stay neutral in HSE06, and on each side the charge that HSE06 makes stable there, among those found. The cores' own bands keep their filling.", "cell": "A periodic cell of 624 atoms, 18.5 Å long along the line, has two straight dislocations of opposite sign, joined by a ribbon of extrinsic stacking fault. Each lies 24 Å from the nearest other, and the cell was strained to cancel its mean stress, except along the line. The two cores are chemically unlike, and can carry opposite charges, which shifts each one's electrostatic potential. One dislocation takes the defect.", "method": "Plane-wave PAW DFT in our DFT code, at 0 K, with no vibrations or spin–orbit coupling. Every run has a cutoff of 330 eV (the middle of its fade, and below the program's default for many elements), with our DFT code's larger frozen core for Cd and Te, and Gaussian smearing of 0.01 eV. r²SCAN relaxed the structures, at its own lattice. The values in HSE06 and a dielectric-dependent r²SCAN hybrid (13.3% exact exchange, which is 1/ε∞ in r²SCAN) are single points on those. Each supercell's energy follows our DFT code's search for lower electronic states, magnetic ones included. The exceptions are these runs, which lacked the memory for it, and began from r²SCAN's moments, or had no spin where it had none: HSE06 in the perfect crystal, at the charge +1. Of those, each open shell was also run with its total moment 2 μB higher, and where possible lower, and takes the lowest energy. The reference is a perfect supercell of 576 atoms with the same length along the line. Forces are under 0.02 eV/Å, at the k-point (¼, ¼, ¼). Charged cells have Kumagai and Oba's correction, with r²SCAN's static permittivity (a mean of 10.7), and the two cells are aligned by the potential at the atoms farthest from the cores. A charge counts only where our own test finds its carriers bound to the defect, and not spread through the cell or along a core. A carrier that only a hybrid's own relaxation would trap is missed.", "search": "At the core the learned potential PET-MAD made 64 relaxations, from unlike sites and from random leaps. At each charge of the main search another learned potential relaxed 44 starts. DFT relaxed 38 structures: the lowest of those and some sites picked for their strain or bonding, and at other charges its own lowest and some with a bond opened. The perfect crystal was searched likewise, with 8 in DFT.", "known_errors": "This kind of calculation missed its small check against measurements. In Si, r²SCAN binds neutral O 44% and neutral B 90% more strongly than measured, and neutral Au 53% more weakly, though measurements average over sites. A weaker check of sites, mostly against images of nitride alloys, passed with 9 of 10: in eight cases in GaN, AlN and diamond (four from one experiment) r²SCAN puts the solute on the observed side of the core, as its size alone would, and in GaN it picks the dislocation that gathers more Al, but not the one that gathers more Mg. Binding energies in other hosts, and the charge levels, are unchecked. In 15 repeats, a cell with 1.8 times the atoms changed r²SCAN's binding by 0.025 eV (3%) on average, and by up to 0.08 eV (20%) for a charged dopant in GaAs. In 5, a longer line changed it by 0.016 eV (1%) on average. In 29 random cases, two searches from different seeds, one twice as wide and neither with exchanges of atoms, gave main values within 0.05 eV in 25. For a vacancy and an interstitial in SiC they differed by 0.6 and 0.7 eV (19 and 66%). In 6 cases the energy at some charge differed by over 0.1 eV, so the other charges and the levels are less sure. On 67 bindings in 14 semiconductors, r²SCAN in VASP differed by 0.024 eV (2%) on average, and at most by 0.18 eV (43%), for Cu in InP. That leaves out five in which VASP ended in another spin state, and those in which it gave no value. In 58 tests of r²SCAN, PBEsol and RPBE on small cells, these settings gave forces within 0.5% of those at 600 eV with the default cores.", "doubts": ["A charged defect's binding here includes the electrostatic potential of a charged line, which depends on the distance to the other core, and in a real crystal on its screening."], "charge": {"at_the_core": 1, "in_the_perfect_crystal": -1}, "binding_energy_eV": {"r²SCAN": 0.62, "HSE06": 0.73, "dielectric-dependent r²SCAN hybrid": 0.52}, "agreement": "All find attraction. They span 0.21 eV, or 34% of their mean size.", "by_charge": {"+3": {"r²SCAN at the core": "2 Te + 3 Cd at 2.54–2.74 Å, 0.0 μB, but not stable while the clean core is neutral, so the core itself may hold these carriers", "r²SCAN in the perfect crystal": "leaves holes in a band"}, "+2": {"r²SCAN at the core": "2 Te + 3 Cd at 2.50–2.69 Å, 1.0 μB, but not stable while the clean core is neutral, so the core itself may hold these carriers", "r²SCAN in the perfect crystal": "leaves holes in a band"}, "+1": {"r²SCAN at the core": "3 Cd + 3 Te at 2.60–2.94 Å, 0.0 μB", "r²SCAN in the perfect crystal": "4 Te at 2.60–2.62 Å, 2.0 μB", "binding_eV": {"r²SCAN": 1.95}}, "0": {"r²SCAN at the core": "2 Te + 3 Cd at 2.51–2.71 Å, 1.0 μB", "r²SCAN in the perfect crystal": "4 Te at 2.61 Å, 1.0 μB", "binding_eV": {"r²SCAN": 0.77}}, "−1": {"r²SCAN at the core": "2 Te + 3 Cd at 2.50–2.69 Å, 0.0 μB", "r²SCAN in the perfect crystal": "4 Te at 2.61 Å, 0.0 μB", "binding_eV": {"r²SCAN": 0.16, "HSE06": 0.07}}}, "charge_levels": {"about": "Transitions between the charges that count, in eV above the perfect crystal's valence edge, so with no shallow, hydrogen-like ones. HSE06 has only the charges that r²SCAN makes stable, or nearly so, in or near its gap, at the core or in the crystal. The core's are given only within the window in which the clean core stays neutral, as judged by the clean array's bands and by opening or forming a bond to trap two carriers, with like trials of one.", "r²SCAN": {"crystal's_gap": 1.17, "in_the_perfect_crystal": {"0/−1": 0.21}, "window": [0.67, 1.15], "at_the_core": {"+1/−1": 0.99}, "binding_eV_with_the_Fermi_level_at_the_window's_ends": [0.8, 0.16]}, "HSE06": {"crystal's_gap": 1.52, "in_the_perfect_crystal": {"0/−1": 0.22}, "window": [0.93, 1.49], "at_the_core": {"+1/−1": 1.31}, "binding_eV_with_the_Fermi_level_at_the_window's_ends": [0.84, 0.07]}}, "by_place": {"about": "r²SCAN's binding at each unlike place that it relaxed, with the charge −1 there and in the perfect crystal. It leaves out 2 where the defect didn't hold that charge or the other dislocation changed, which may be lower.", "columns": ["x from the core's middle (Å)", "y", "the clean site's volume (% over the crystal's)", "nearest atoms", "binding (eV)"], "rows": [[1.4, 1.3, -0.8, "2 Te + 3 Cd at 2.50–2.69 Å", 0.16], [0.2, -1.1, -5.1, "2 Te + 2 Cd at 2.55–2.64 Å", 0.12], [-3.0, -1.4, 1.8, "3 Te + 1 Cd at 2.56–2.97 Å", 0.05], [-11.4, -11.7, 0.2, "4 Te at 2.61 Å", 0.01, "between the dislocations"], [-1.8, -4.7, 5.4, "4 Te at 2.61–2.73 Å", -0.08], [3.8, -2.1, -6.7, "4 Te at 2.55–2.58 Å", -0.12]]}, "structures_in_r²SCAN": {"about": "Of the main states. Atoms are given in Å from the guest, with z along the line, and at the core y normal to {111}. The crystal's nearest neighbours are 2.84 Å apart. A Löwdin charge depends on its basis, and suits only a comparison of the two places.", "clean_core": {"period_ang": 4.64, "in_9.27_ang_of_line": {"rings_of_3_4_5_or_7_atoms": {"5": 2, "7": 4}, "atoms_without_their_four_usual_neighbours": {"Cd bonded to 1 Cd and 2 Te": 4}}, "shortest_and_longest_bonds_ang": {"Cd–Te": [2.79, 2.97], "Cd–Cd": [2.66, 2.66]}, "least_and_greatest_bond_angle_deg": [76, 154]}, "at_the_core": {"ang_from_the_core's_middle": 1.1, "side": "level with its middle", "clean_site's_Voronoi_volume_percent_over_the_crystal's": -5.1, "clean_site's_neighbours": {"Cd": 1, "Te": 2}, "electron's_potential_energy_at_the_clean_site_over_the_far_atoms'_eV": 0.15, "nearest_atoms": "3 Cd + 3 Te at 2.60–2.94 Å", "ang_off_its_site": 0.8, "host_atoms_that_moved_over_0.3_bonds": 2, "Lowdin_charge_e": 0.43, "moment_added_to_the_cell_muB": 0.0, "charge_correction_eV": 0.06, "atoms": ["Cu 0.00 0.00 0.00", "Cd 1.04 1.93 -1.38", "Cd 1.04 1.94 1.43", "Te 2.14 -1.68 -0.05", "Te -1.41 -0.64 2.27", "Te -1.39 -0.59 -2.31", "Cd -2.81 0.84 0.11", "Cd 0.52 0.23 4.32", "Cd -1.59 -3.58 -2.26", "Cd 3.85 -1.20 2.15", "Cd 3.89 -1.15 -2.16", "Cd -1.58 -3.65 2.35", "Te 3.74 1.59 2.30", "Te 3.70 1.62 -2.39", "Te -2.99 3.70 -0.01", "Cd 0.22 -0.96 -4.70", "Te -0.47 -4.89 0.02", "Cd 2.34 -4.49 -0.02"]}, "in_the_perfect_crystal": {"nearest_atoms": "4 Te at 2.61 Å", "ang_off_its_site": 0.01, "host_atoms_that_moved_over_0.3_bonds": 0, "Lowdin_charge_e": 0.6, "moment_added_to_the_cell_muB": 0.0, "charge_correction_eV": 0.06, "atoms": ["Cu 0.00 0.00 0.00", "Te 1.22 -0.86 2.13", "Te -2.46 -0.86 0.00", "Te 1.22 -0.86 -2.13", "Te 0.00 2.61 0.00", "Cd 1.32 -3.67 2.30", "Cd 3.90 -0.02 2.30", "Cd 1.32 -3.67 -2.30", "Cd 3.90 -0.02 -2.30", "Cd -2.66 -3.67 0.00", "Cd -3.94 -0.02 2.23", "Cd -1.29 3.73 2.23", "Cd 2.58 3.73 0.00", "Cd -3.94 -0.02 -2.24", "Cd -1.29 3.73 -2.24", "Cd 0.04 -0.02 4.54", "Cd 0.04 -0.02 -4.54"]}}, "run_times": ["r²SCAN relaxation of the host alone in the dipole's cell, with a search for lower electronic states, in our DFT code (624 atoms): 90 s on one H100.", "a search of a defect's sites and shapes, with the learned potential PET-MAD, 2 runs (576 to 624 atoms): 167 to 411 s each on 16 vCPUs (AMD EPYC 9755).", "r²SCAN relaxation of the defect in the dipole's cell, with a search for lower electronic states, in our DFT code, 38 runs (624 atoms): 117 to 882 s each on one H100.", "relaxations with a learned potential, and not DFT, 10 runs (576 to 624 atoms): 2 to 17 s each on one shared H100.", "r²SCAN relaxation of the host after the guest has left, in the dipole's cell, with a search for lower electronic states, in our DFT code, 10 runs (624 atoms): 116 to 221 s each on one H100.", "HSE06 single point of the defect in the dipole's cell, with a search for lower electronic states, in our DFT code, 4 runs (624 atoms): 263 to 296 s each on one H100.", "HSE06 single point of the host alone in the dipole's cell, with a search for lower electronic states, in our DFT code (624 atoms): 216 s on one H100.", "r²SCAN relaxation of carriers that the clean core traps, in the dipole's cell, with a search for lower electronic states, in our DFT code, 7 runs (624 atoms): 167 to 563 s each on one H100.", "HSE06 single point of carriers that the clean core traps, in the dipole's cell, with a search for lower electronic states, in our DFT code, 2 runs (624 atoms): 215 to 216 s each on one H100.", "dielectric-dependent r²SCAN hybrid single point of the defect in the dipole's cell, with a search for lower electronic states, in our DFT code (624 atoms): 327 s on one H100.", "dielectric-dependent r²SCAN hybrid single point of the host alone in the dipole's cell, with a search for lower electronic states, in our DFT code (624 atoms): 301 s on one H100.", "r²SCAN relaxation of the host alone in the perfect supercell, with a search for lower electronic states, in our DFT code (576 atoms): 61 s on one H100.", "r²SCAN relaxation of the defect in the perfect supercell, with a search for lower electronic states, in our DFT code, 8 runs (576 atoms): 90 to 391 s each on one H100.", "HSE06 single point of the defect in the perfect supercell, with a search for lower electronic states, in our DFT code, which lacked memory, which ended unfinished: 1,898 s on 32 vCPUs (AMD EPYC).", "HSE06 single point of the defect in the perfect supercell, with no search for lower electronic states, in our DFT code (576 atoms): 309 s on one H100.", "HSE06 single point of the defect in the perfect supercell, at another total spin and with no search for lower electronic states, in our DFT code, 2 runs (576 atoms): 78 to 415 s each on one H100.", "HSE06 single point of the host alone in the perfect supercell, with a search for lower electronic states, in our DFT code (576 atoms): 135 s on one H200.", "HSE06 single point of the defect in the perfect supercell, with a search for lower electronic states, in our DFT code, 2 runs (576 atoms): 189 to 455 s each on one H100.", "dielectric-dependent r²SCAN hybrid single point of the defect in the perfect supercell, with a search for lower electronic states, in our DFT code (576 atoms): 258 s on one H100.", "dielectric-dependent r²SCAN hybrid single point of the host alone in the perfect supercell, with a search for lower electronic states, in our DFT code (576 atoms): 201 s on one H200."]}